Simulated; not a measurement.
{"what": "The passage of one Ni atom through monolayer 1T-HfS₂ with no defect.", "series": ["Metals through monolayer 1T-HfS₂ with no defect (the metal changes)", "Ni through openings in monolayer 1T-HfS₂ (the opening changes)", "Ni through sheets with no defect (the sheet changes)"], "method": "Plane-wave PAW DFT in our DFT code, with a smooth cutoff about 480 eV, Gaussian smearing of 0.01 eV, a dipole correction and a search for lower electronic states at each minimum and top. Structures, and every value that names no other method, are from r²SCAN+rVV10 on Γ alone, at its own lattice constant. The values of HSE06+rVV10, rev-vdW-DF2, RPBE are single points at those structures, and not their own minima or saddles. HSE06's rVV10 has our DFT code's own fitted damping. RPBE has no dispersion. Each value under energies includes the change that r²SCAN+rVV10 gave on a Γ-centred 3×3 k-mesh. The periodic cell is neutral, with one guest, and the sheet free-standing, with no substrate, metal film or field. Energies are static, with no zero-point or thermal terms, and with collinear spin and no spin–orbit coupling.", "search": "The learned potential PET-MAD-S 1.6 proposed the structures: it dropped the atom on up to ten spots of each face (or of one, where they're alike) and put it at 16 random places in the sheet, all within 2.4 Å of the cell's middle, and relaxed 9 ways through, of which 1 had its minima relaxed in DFT. The minima and tops given here were then relaxed in r²SCAN+rVV10, with every atom free and the cell fixed, the tops by a climbing elastic band. The atom was also dropped on any of the usual sites that those lacked in r²SCAN+rVV10 itself. The path is the lowest over all those hops, which may be joined through copies by symmetry. Hops that looked far lower than the highest weren't climbed. No path was tried on which the atom stays behind in place of one of the sheet's, so a lower route may exist.", "lab_check": "The barriers are unchecked, as we found no measured one for a metal's passage through a known opening. Against related measurements, mostly on supported sheets or bulk crystals, r²SCAN+rVV10 missed two of our marks. Taking a top under the free atom's energy plus 0.3 eV as passable, it gave 4 of 5 reported outcomes (3 of them inferred with DFT's help), but not the only one that was blocked, Au at bilayer silica. For K on graphene it gave a binding 46% (0.46 eV) stronger, and a height just over 7% lower, than those on graphite, against marks of 25% and 7%. It met our marks on 6 bond lengths in graphene's holes (1.2% off on average; 4 are EXAFS fits of N-doped carbon powders) and on adatoms' sites and magnetism (5 of 6 right, but not Co's site).", "known_errors": "The search can miss a lower path or minimum. A second one, with other random starts and twice the effort, moved 5 of 58 random cases' barriers by over 0.1 eV: one down by 0.4 eV (53%), and four up by 8 to 14%. Another learned potential led DFT to a barrier over 0.1 eV lower in 2 of 27 (by 4 to 5%), and to such a deeper minimum in 1 of 28 (by 7% of its binding). Cells about twice as large moved 10 barriers by 0.05 eV on average (1.5% of their mean, but 45% of the smallest), and their binding energies by up to 7%, though the cases that depend most on the k-mesh weren't among them. In 4 cases VASP, on the same structures, differed by up to 0.02 eV in the barrier (at most 8%) and up to 0.13 eV in the binding energy (29% of that one).", "definitions": "A minimum counts if the guest has pulled none of the sheet's atoms from its place, or else only where no other was found. A landing is the lowest such one that an atom dropped from that side relaxed into, which can lie within the sheet, or at which the proposed paths stopped at over 1.9 Å from the middle on that side, if the way from there has the same top. A barrier is the path's top over that landing, so it leaves out the energy to get away again afterwards. The binding energy is the free atom's and the empty sheet's, less that of the deepest minimum that counts, which needn't lie on the path. A height is over the sheet's middle plane, as that lies about the atom. The solid metal is fcc Ni.", "empty_sheet": {"cell": "Hf16S32", "unstrained_lattice_constant_A": 3.633, "faces_are_alike": true, "widest_straight_channel_radius_to_the_nuclei_A": 1.21, "cell_moment_muB": {"r²SCAN+rVV10": 0.0, "HSE06+rVV10": 0.0, "rev-vdW-DF2": 0.0, "RPBE": 0.0}, "highest_filled_and_lowest_empty_level_from_the_upper_vacuum_eV": {"r²SCAN+rVV10": [-6.69, -5.09], "HSE06+rVV10": [-7.04, -4.94]}}, "free_atom_moment_muB": {"r²SCAN+rVV10": 2.0, "HSE06+rVV10": 2.0, "rev-vdW-DF2": 2.0, "RPBE": 2.0}, "energies": {"barrier_from_above_eV": {"r²SCAN+rVV10": 2.61, "HSE06+rVV10": 2.63, "rev-vdW-DF2": 2.37, "RPBE": 2.5}, "binding_energy_eV": {"r²SCAN+rVV10": 4.22, "HSE06+rVV10": 3.34, "rev-vdW-DF2": 4.44, "RPBE": 3.65}, "top_over_the_free_atom_eV": {"r²SCAN+rVV10": -1.61, "HSE06+rVV10": -0.71, "rev-vdW-DF2": -2.06, "RPBE": -1.15}, "deepest_minimum_over_the_solid_metal_eV": {"r²SCAN+rVV10": 0.63}, "top_over_the_solid_metal_eV": {"r²SCAN+rVV10": 3.24}}, "agreement": {"barrier_from_above": "The 4 functionals span 0.26 eV (10% of r²SCAN+rVV10's value), and agree on the sign.", "binding_energy": "The 4 functionals span 1.10 eV (26% of r²SCAN+rVV10's value), and agree on the sign.", "top_over_the_free_atom": "The 4 functionals span 1.35 eV (84% of r²SCAN+rVV10's value), and agree on the sign."}, "rates": {"about": "log₁₀ of the passages a second of an atom at the upper landing, by Arrhenius's law with an assumed, and not calculated, attempt frequency of 10¹³ per second. It leaves out getting away on the far side, and the atom's leaving by easier ways.", "at_100_C": {"r²SCAN+rVV10": -22.3, "HSE06+rVV10": -22.5, "rev-vdW-DF2": -19.0, "RPBE": -20.8, "spread_in_decades": 3.5}, "at_400_C": {"r²SCAN+rVV10": -6.5, "HSE06+rVV10": -6.7, "rev-vdW-DF2": -4.7, "RPBE": -5.7, "spread_in_decades": 1.9}}, "landing_from_above": {"height_A": 1.82, "nearest_neighbours_A": {"S": [2.16, 2.16, 2.16], "Hf": [2.77, 2.77, 2.77]}, "guest_hirshfeld_moment_muB": 0.0, "guest_bader_charge_e": 0.25, "largest_move_of_a_sheet_atom_A": 0.07, "cell_moment_muB": {"r²SCAN+rVV10": 0.0, "HSE06+rVV10": 0.0, "rev-vdW-DF2": 0.0, "RPBE": 0.0}, "highest_filled_and_lowest_empty_level_from_the_upper_vacuum_eV": {"r²SCAN+rVV10": [-6.09, -4.99], "HSE06+rVV10": [-6.56, -4.86]}}, "top_of_the_path": {"height_A": -0.34, "nearest_neighbours_A": {"S": [2.11, 2.28], "Hf": [2.38, 2.42, 2.62]}, "guest_hirshfeld_moment_muB": 0.0, "guest_bader_charge_e": 0.02, "sheet_bonds_opened": ["Hf–S from 2.54 to 4.35 Å"], "largest_move_of_a_sheet_atom_A": 0.94, "cell_moment_muB": {"r²SCAN+rVV10": 0.0, "HSE06+rVV10": 0.0, "rev-vdW-DF2": 0.0, "RPBE": 0.0}, "highest_filled_and_lowest_empty_level_from_the_upper_vacuum_eV": {"r²SCAN+rVV10": [-6.08, -5.04], "HSE06+rVV10": [-6.65, -4.9]}, "energy_of_bending_the_sheet_alone_eV": 1.98}, "path": {"about": "From above to below, in r²SCAN+rVV10, without the finer mesh. Energies count from the landing from above, and the images' include the smearing's entropy.", "steps": [{"minimum_eV": 0.0, "height_A": 1.82, "nearest_neighbours_A": {"S": [2.16, 2.16, 2.16], "Hf": [2.77, 2.77, 2.77]}}, {"hop": "climbed", "top_eV": 2.41, "images_height_A": [1.82, 1.04, 0.86, 0.32, -0.34, -0.85, -0.97, -1.03, -1.82], "images_eV": [0.0, 0.41, 0.88, 1.8, 2.41, 1.46, 0.82, 0.45, 0.0], "images_cell_moment_muB": [0, 0, 0, 0, 0, 0, 0, 0, 0]}, {"minimum_eV": 0.0, "height_A": -1.82, "nearest_neighbours_A": {"S": [2.16, 2.16, 2.16], "Hf": [2.77, 2.77, 2.77]}}]}, "structures": {"about": "Cartesian positions in Å, from r²SCAN+rVV10, of the guest and of 24 of the sheet's atoms about its way.", "cell": [[14.533, 0.0, 0.0], [-7.267, 12.586, 0.0], [0.0, 0.0, 17.0]], "empty": ["Hf -0.91 1.57 0.00", "S 0.91 0.52 1.44", "S -0.91 -0.52 -1.44", "Hf -2.73 4.72 0.00", "S -0.91 3.67 1.44", "S -2.72 2.62 -1.44", "Hf 0.91 -1.57 0.00", "S 2.73 -2.62 1.44", "S 0.91 -3.67 -1.44", "Hf 2.72 1.57 0.00", "S 4.54 0.53 1.44", "S 2.73 -0.52 -1.44", "Hf 0.91 4.72 0.00", "S 2.72 3.67 1.44", "S 0.91 2.62 -1.44", "Hf 4.54 -1.57 0.00", "S -4.54 -2.62 1.44", "Hf -4.54 1.57 0.00", "S -2.73 0.53 1.44", "S -4.54 -0.52 -1.44", "Hf -0.91 -4.72 0.00", "Hf -2.72 -1.57 0.00", "S -0.91 -2.62 1.44", "S -2.72 -3.67 -1.44"], "landing_from_above": ["Ni -0.91 -0.52 1.78", "Hf -0.91 1.57 -0.04", "S 0.94 0.54 1.47", "S -0.91 -0.53 -1.51", "Hf -2.73 4.72 0.01", "S -0.91 3.65 1.43", "S -2.73 2.63 -1.44", "Hf 0.90 -1.57 -0.04", "S 2.71 -2.61 1.43", "S 0.91 -3.68 -1.45", "Hf 2.71 1.57 -0.01", "S 4.54 0.53 1.44", "S 2.73 -0.52 -1.45", "Hf 0.91 4.72 0.01", "S 2.73 3.67 1.44", "S 0.91 2.63 -1.45", "Hf 4.54 -1.57 0.01", "S -4.52 -2.61 1.43", "Hf -4.53 1.57 -0.01", "S -2.76 0.54 1.47", "S -4.55 -0.52 -1.45", "Hf -0.91 -4.71 -0.01", "Hf -2.72 -1.57 -0.04", "S -0.91 -2.66 1.47", "S -2.73 -3.68 -1.45"], "top_of_the_path": ["Ni -0.63 0.09 -0.46", "Hf -0.97 2.15 0.69", "S 0.78 0.39 1.30", "S -0.93 -1.17 -2.13", "Hf -2.81 4.90 0.18", "S -0.90 4.15 1.92", "S -2.57 2.74 -1.13", "Hf 0.91 -1.77 -0.37", "S 2.67 -2.60 1.31", "S 0.96 -3.94 -1.61", "Hf 2.64 1.55 -0.02", "S 4.49 0.51 1.41", "S 2.76 -0.48 -1.54", "Hf 0.97 4.88 0.17", "S 2.74 3.63 1.51", "S 0.68 2.70 -1.14", "Hf 4.54 -1.56 -0.07", "S -4.45 -2.57 1.30", "Hf -4.51 1.56 0.01", "S -2.64 0.38 1.29", "S -4.55 -0.45 -1.53", "Hf -0.92 -4.82 -0.08", "Hf -2.59 -1.66 -0.37", "S -0.88 -2.69 1.21", "S -2.76 -3.90 -1.59"]}, "run_times": ["relaxation with r²SCAN+rVV10 in our DFT code (3 atoms): 8 s on 8 vCPUs (AMD EPYC).", "starting structures, relaxed by the learned potential PET-MAD-S 1.6 (48 atoms): 26 s on 4 vCPUs (AMD EPYC).", "r²SCAN+rVV10 relaxations in our DFT code, with searches for lower electronic states, 6 runs (48 to 49 atoms): 41 to 505 s each on 16 vCPUs (AMD EPYC, Intel Xeon).", "a search for resting places and paths, by the learned potential PET-MAD-S 1.6 (49 atoms): 392 s on 8 vCPUs (AMD EPYC).", "r²SCAN+rVV10 climbing elastic band in our DFT code, with a search for lower electronic states at its top (49 atoms): 355 s on 16 vCPUs (AMD EPYC).", "single points in our DFT code, with searches for lower electronic states, by r²SCAN+rVV10, rev-vdW-DF2, RPBE, 4 runs (1 to 49 atoms): 107 to 572 s each on 16 vCPUs (AMD EPYC).", "HSE06+rVV10 single point in our DFT code, started from r²SCAN+rVV10's, with searches for lower electronic states, 3 runs (1 to 49 atoms): 29 to 30 s each on one H200.", "single points in our DFT code, with searches for lower electronic states, by r²SCAN+rVV10 (48 atoms): 57 s on 16 vCPUs (AMD EPYC).", "HSE06+rVV10 single point in our DFT code, started from r²SCAN+rVV10's, with searches for lower electronic states (48 atoms): 36 s on one H100.", "r²SCAN+rVV10 relaxation of the solid metal in our DFT code (1 atoms): 8 s on 8 vCPUs (AMD EPYC)."]}